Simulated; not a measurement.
{"material": "amorphous SiO₂/largely crystalline HfO₂ with an oxide layer of 50% Po and 50% Ti", "family": "dipole layers between amorphous silica and largely crystalline hafnia", "design": {"dopant": "Po", "codopant": "Ti", "share": 50}, "added_cations_1e14_per_cm2": {"Po": 3.63, "Ti": 3.63}, "method": "Learned potentials made this structure. NEP89 quenched the two films, and PET-MAD relaxed them, and then, with every mass set to 25 u, melted the middle of the stack at 5000 K, held it at 3200 K for 4.5 ps, cooled it to 1400 K in 9 ps and then to 100 K, and relaxed it. r²SCAN at 500 eV (PAW, Γ point, dipole correction) then relaxed it for up to 12 steps, towards 0.12 eV/Å. Atoms tagged 0 stayed where the potentials put them, and those tagged 2 moved as one body. The undoped stacks' and crystalline oxides' values were calculated beforehand in the DFT code, with the same PAW files. A threshold shift is the vacuum step of a blank, which is the same stack with a layer of HfO₂, less this stack's.", "check_against_measurements": "This method missed its check: for six elements, differences between mean shifts were 0.32 V off, where 0.25 was allowed and predicting no change gives 0.44. That supports a large change's direction, and not its size. The other quantities are unchecked. No measured shift was compared for Po. Measured with Ti alone, in other stacks: about +0.25 V for 1 nm of its oxide (Maeng et al., Applied Physics Letters 96, 082905, 2010).", "limits": "There is no silicon channel, gate metal or fixed charge, and the layer was put at the interface by hand. The potentials have no explicit long-range electrostatics. PET-MAD's energies favour large dipoles more than r²SCAN's do, so it probably exaggerates differences between layers. The slab's free faces can set its gap. The melt's height is fixed by an assumed volume for each oxide, which the added thickness mostly repeats.", "note": "This is one small glass. Its step scatters from glass to glass by 0.6 to 1.2 V, depending on the layer, so only the mean of many is a prediction. A state's shares are as the DFT code divides it among the atoms, and another division would give other shares.", "zero_of_the_shifts": "The blank only adds HfO₂ to HfO₂, which should shift nothing, yet its vacuum step lies 0.26 ± 0.05 V from that of the stack with no layer, for an unknown cause. So the zero of these shifts is unsure by about that much, and those from the blank were mostly more negative than the measured ones.", "threshold_shift_of_all_cells_V": {"mean": -0.823, "standard_error": 0.069, "cells": 125, "mean_from_the_stack_with_no_layer": -0.55}, "r2SCAN": {"vacuum_step_hafnia_less_silica_eV": -0.608, "slab_gap_eV": 2.681, "highest_filled_state_shares": {"O": 0.95, "Si": 0.0, "Hf": 0.05, "Po": 0.0, "Ti": 0.0}, "lowest_empty_state_shares": {"O": 0.22, "Si": 0.0, "Hf": 0.02, "Po": 0.06, "Ti": 0.7}, "threshold_shift_V": -0.963, "largest_force_left_eV_per_angstrom": 0.21, "dopants": {"Po": {"effective_coordination_number": 3.96, "oxygen_bond_angstrom": 2.106, "share_of_its_oxygens_on_Si": 0.35, "share_of_its_oxygens_on_Hf": 0.59}, "Ti": {"effective_coordination_number": 4.09, "oxygen_bond_angstrom": 1.865, "share_of_its_oxygens_on_Si": 0.2, "share_of_its_oxygens_on_Hf": 0.67}}, "Si_O_Si_bridges": 43, "oxygens_on_one_Si": 10, "O_O_bonds": 0}, "structure_from_the_learned_potentials": {"cell_angstrom": [10.5, 10.5, 29.0], "elements": "O Si Si O O Si Si O O Si O O O O O O Si Si O O O O O Si O O O O O Si O O Si Si Si O O O O O Si O Si O O Si O Si O O O O O O Si Si Si O Si O Si O O O O O Si Si Si O O O O O O O Hf O O Hf Hf O Hf O Hf O O Hf O O O Hf O O Hf O Hf O O Hf O O O O Hf O O O Hf Hf O O O Hf O Hf O Hf O O O Hf O Hf O Hf O O O Hf O O Hf O O Hf O Hf O O O Hf O O O Po O O Po O Ti O O O O O Po Po O O Ti O Ti Ti O O O O", "tags": "011101101001001000001100111100000101100011010011010001100011010011011000122121121211212112122221111211222212211222212111211221121211122122112122111111111111111111111111", "positions_angstrom": [[3.617, 1.126, 7.232], [10.024, 10.453, 11.553], [7.222, 0.662, 11.407], [7.559, 0.76, 9.811], [2.63, 7.328, 5.405], [6.82, 6.261, 11.758], [3.138, 2.014, 11.382], [6.095, 4.151, 5.642], [9.131, 3.281, 19.209], [1.507, 3.139, 6.028], [9.418, 0.23, 5.859], [1.803, 8.242, 9.751], [2.141, 4.634, 5.789], [0.182, 6.115, 5.851], [6.165, 3.019, 9.987], [10.441, 2.784, 5.696], [6.279, 2.517, 5.833], [1.749, 6.162, 6.181], [7.219, 9.412, 6.711], [8.988, 1.961, 7.782], [3.308, 0.493, 12.059], [8.506, 0.006, 12.134], [2.459, 2.173, 5.131], [8.832, 9.543, 6.812], [4.451, 2.864, 11.858], [4.185, 8.976, 10.446], [5.904, 10.333, 11.752], [4.362, 8.733, 13.081], [9.32, 8.074, 6.416], [2.61, 7.685, 8.501], [4.846, 8.746, 6.172], [6.202, 2.205, 7.432], [6.778, 5.261, 6.633], [8.325, 4.299, 14.957], [9.443, 6.507, 6.787], [10.071, 0.974, 10.229], [6.498, 4.68, 12.041], [1.699, 2.822, 7.623], [9.465, 6.393, 8.419], [7.808, 2.2, 5.381], [0.958, 7.792, 11.036], [5.524, 6.786, 10.936], [3.26, 8.761, 5.949], [9.38, 4.264, 10.26], [5.09, 1.649, 5.116], [9.194, 1.832, 6.157], [2.955, 1.725, 9.789], [4.392, 9.757, 11.843], [9.324, 9.931, 8.31], [8.052, 6.445, 10.71], [3.969, 6.852, 8.815], [2.619, 8.9, 7.426], [6.53, 4.688, 8.133], [10.334, 8.938, 11.22], [5.994, 3.246, 11.56], [3.077, 2.262, 8.259], [6.088, 8.315, 7.078], [6.265, 6.781, 6.588], [9.376, 5.892, 9.971], [0.357, 0.566, 15.431], [3.602, 1.123, 5.601], [7.025, 2.115, 12.102], [8.343, 5.433, 6.288], [1.749, 6.509, 7.789], [8.713, 3.32, 13.715], [0.2, 6.419, 10.711], [5.746, 3.326, 8.51], [8.973, 0.853, 8.997], [4.97, 7.716, 9.779], [5.972, 8.356, 8.711], [3.092, 10.142, 5.098], [4.138, 3.494, 8.359], [1.373, 2.607, 20.208], [0.241, 7.906, 21.878], [0.29, 9.657, 23.833], [6.78, 4.624, 15.169], [1.656, 9.655, 22.358], [9.867, 8.168, 16.299], [2.576, 10.278, 17.422], [6.905, 2.649, 22.376], [0.264, 7.844, 19.648], [5.493, 0.904, 21.888], [5.658, 5.761, 16.418], [1.154, 2.077, 17.59], [9.496, 4.4, 23.468], [6.645, 9.582, 20.345], [8.348, 9.653, 23.898], [0.185, 4.367, 19.734], [4.174, 6.33, 20.313], [8.016, 4.398, 22.09], [6.475, 4.405, 17.908], [6.905, 6.15, 22.376], [3.091, 9.654, 23.892], [8.35, 6.153, 23.898], [1.656, 2.654, 22.355], [3.808, 4.12, 18.856], [5.575, 7.82, 19.768], [8.95, 1.225, 17.305], [6.342, 1.104, 17.992], [6.908, 9.651, 22.372], [1.681, 7.59, 18.044], [3.673, 1.17, 19.358], [5.535, 2.649, 23.849], [5.489, 4.398, 21.89], [1.654, 6.156, 22.358], [2.771, 7.906, 22.074], [1.477, 4.674, 18.136], [8.019, 7.901, 22.085], [9.495, 7.902, 23.468], [5.522, 4.629, 19.772], [6.767, 6.2, 20.215], [5.49, 7.894, 21.889], [8.349, 2.648, 23.902], [9.497, 0.902, 23.467], [5.535, 6.147, 23.849], [5.545, 0.702, 19.792], [0.239, 4.404, 21.876], [2.852, 3.42, 17.068], [7.048, 7.053, 13.112], [4.858, 9.47, 18.698], [0.292, 2.655, 23.834], [1.747, 0.807, 19.249], [6.471, 2.715, 20.07], [4.238, 4.403, 23.47], [5.534, 9.651, 23.839], [2.984, 6.06, 18.724], [1.548, 6.197, 20.274], [2.773, 0.903, 22.072], [9.88, 6.085, 19.064], [4.238, 7.902, 23.47], [1.499, 9.567, 20.246], [5.057, 9.846, 15.806], [7.623, 2.741, 18.108], [2.769, 4.407, 22.074], [0.291, 6.153, 23.835], [2.943, 7.373, 13.939], [0.244, 0.909, 21.876], [4.239, 0.902, 23.469], [4.069, 1.95, 16.701], [1.906, 2.897, 11.941], [8.022, 0.901, 22.082], [1.314, 9.004, 16.543], [3.092, 2.654, 23.885], [3.092, 6.156, 23.889], [0.104, 9.789, 18.1], [0.125, 5.871, 16.375], [2.414, 2.137, 14.378], [8.773, 8.372, 19.237], [9.94, 3.245, 12.003], [9.226, 5.667, 14.889], [1.977, 3.959, 13.726], [8.877, 3.496, 16.328], [4.93, 6.751, 18.079], [6.959, 7.487, 16.296], [3.756, 5.06, 16.432], [1.18, 4.027, 15.565], [8.625, 9.325, 17.509], [6.252, 8.458, 14.602], [0.456, 4.676, 12.946], [1.886, 7.671, 12.32], [1.658, 0.548, 14.096], [0.51, 0.599, 12.642], [10.276, 2.031, 16.444], [4.427, 0.208, 17.197], [3.022, 5.353, 13.63], [2.249, 9.391, 14.68], [4.785, 7.081, 14.948], [1.544, 7.084, 15.43]]}, "structure_after_r2SCAN": {"cell_angstrom": [10.5, 10.5, 29.0], "elements": "O Si Si O O Si Si O O Si O O O O O O Si Si O O O O O Si O O O O O Si O O Si Si Si O O O O O Si O Si O O Si O Si O O O O O O Si Si Si O Si O Si O O O O O Si Si Si O O O O O O O Hf O O Hf Hf O Hf O Hf O O Hf O O O Hf O O Hf O Hf O O Hf O O O O Hf O O O Hf Hf O O O Hf O Hf O Hf O O O Hf O Hf O Hf O O O Hf O O Hf O O Hf O Hf O O O Hf O O O Po O O Po O Ti O O O O O Po Po O O Ti O Ti Ti O O O O", "tags": "011101101001001000001100111100000101100011010011010001100011010011011000122121121211212112122221111211222212211222212111211221121211122122112122111111111111111111111111", "positions_angstrom": [[3.617, 1.126, 7.232], [10.074, 10.539, 11.616], [7.271, 0.712, 11.392], [7.594, 0.787, 9.8], [2.63, 7.328, 5.405], [6.841, 6.264, 11.734], [3.194, 2.007, 11.36], [6.095, 4.151, 5.642], [9.633, 3.705, 19.148], [1.507, 3.139, 6.028], [9.418, 0.23, 5.859], [1.816, 8.22, 9.769], [2.141, 4.634, 5.789], [0.182, 6.115, 5.851], [6.188, 3.018, 9.981], [10.441, 2.784, 5.696], [6.279, 2.517, 5.833], [1.749, 6.162, 6.181], [7.219, 9.412, 6.711], [8.988, 1.961, 7.782], [3.286, 0.456, 12.013], [8.521, -0.018, 12.119], [2.459, 2.173, 5.131], [8.832, 9.543, 6.812], [4.532, 2.783, 11.86], [4.197, 9.001, 10.411], [5.903, 10.449, 11.683], [4.51, 8.758, 13.027], [9.32, 8.074, 6.416], [2.61, 7.685, 8.501], [4.846, 8.746, 6.172], [6.202, 2.205, 7.432], [6.778, 5.261, 6.633], [8.625, 4.5, 15.012], [9.443, 6.507, 6.787], [10.099, 0.987, 10.243], [6.454, 4.708, 12.042], [1.699, 2.822, 7.623], [9.465, 6.393, 8.419], [7.808, 2.2, 5.381], [1.043, 7.818, 11.12], [5.53, 6.823, 10.95], [3.26, 8.761, 5.949], [9.54, 4.311, 10.282], [5.09, 1.649, 5.116], [9.194, 1.832, 6.157], [2.992, 1.699, 9.775], [4.44, 9.773, 11.803], [9.324, 9.931, 8.31], [8.023, 6.396, 10.632], [3.969, 6.852, 8.815], [2.619, 8.9, 7.426], [6.53, 4.688, 8.133], [10.534, 9.047, 11.398], [6.054, 3.249, 11.56], [3.077, 2.262, 8.259], [6.088, 8.315, 7.078], [6.265, 6.781, 6.588], [9.41, 5.916, 9.976], [0.791, 0.783, 15.517], [3.602, 1.123, 5.601], [7.143, 2.168, 12.099], [8.343, 5.433, 6.288], [1.749, 6.509, 7.789], [8.825, 3.745, 13.582], [0.151, 6.528, 10.797], [5.746, 3.326, 8.51], [9.009, 0.86, 9.004], [4.97, 7.719, 9.774], [5.972, 8.356, 8.711], [3.092, 10.142, 5.098], [4.138, 3.494, 8.359], [1.848, 2.908, 20.204], [0.754, 8.172, 21.896], [0.803, 9.923, 23.851], [7.062, 4.748, 15.246], [2.169, 9.921, 22.376], [10.353, 8.383, 16.536], [3.14, 10.512, 17.402], [7.418, 2.914, 22.395], [0.895, 8.192, 19.71], [6.006, 1.169, 21.906], [6.053, 5.995, 16.422], [1.708, 2.264, 17.677], [10.009, 4.666, 23.487], [7.137, 9.841, 20.339], [8.861, 9.919, 23.916], [0.738, 4.624, 19.751], [4.612, 6.581, 20.306], [8.529, 4.664, 22.108], [6.941, 4.671, 17.936], [7.417, 6.416, 22.394], [3.604, 9.919, 23.911], [8.863, 6.419, 23.916], [2.168, 2.92, 22.374], [4.283, 4.336, 18.916], [5.997, 8.092, 19.804], [9.561, 1.457, 17.592], [6.858, 1.36, 17.97], [7.421, 9.916, 22.39], [2.268, 7.883, 18.088], [4.193, 1.486, 19.354], [6.047, 2.915, 23.867], [6.002, 4.664, 21.908], [2.167, 6.421, 22.376], [3.284, 8.172, 22.092], [1.919, 4.929, 18.1], [8.532, 8.166, 22.103], [10.008, 8.168, 23.486], [6.003, 4.893, 19.798], [7.231, 6.494, 20.218], [6.003, 8.16, 21.908], [8.862, 2.914, 23.92], [10.01, 1.168, 23.485], [6.048, 6.413, 23.867], [6.061, 0.973, 19.79], [0.752, 4.67, 21.895], [3.322, 3.61, 17.125], [7.166, 7.077, 13.052], [5.364, 9.764, 18.682], [0.805, 2.921, 23.852], [2.297, 1.072, 19.29], [6.999, 2.971, 20.07], [4.751, 4.669, 23.488], [6.047, 9.917, 23.857], [3.494, 6.286, 18.654], [1.948, 6.419, 20.259], [3.286, 1.169, 22.09], [10.386, 6.466, 18.75], [4.751, 8.168, 23.488], [2.098, 9.807, 20.267], [5.531, 10.06, 15.749], [8.114, 3.018, 18.112], [3.282, 4.673, 22.092], [0.804, 6.419, 23.853], [3.186, 7.364, 13.946], [0.757, 1.174, 21.894], [4.752, 1.168, 23.487], [4.575, 2.213, 16.628], [1.994, 2.933, 11.894], [8.534, 1.167, 22.1], [1.868, 9.248, 16.55], [3.605, 2.92, 23.903], [3.605, 6.422, 23.908], [0.752, 10.099, 18.144], [0.394, 6.276, 16.655], [2.856, 2.088, 14.148], [9.485, 8.894, 19.521], [10.132, 3.376, 12.047], [9.469, 5.874, 15.193], [2.241, 3.936, 13.792], [9.198, 3.48, 16.224], [5.428, 7.008, 18.105], [7.299, 7.643, 16.115], [4.105, 5.362, 16.577], [1.601, 3.767, 15.607], [9.246, 9.773, 17.772], [6.512, 8.558, 14.494], [0.724, 4.698, 13.067], [2.029, 7.599, 12.348], [1.91, 0.63, 13.961], [0.464, 0.785, 12.731], [10.848, 2.272, 16.492], [4.967, 0.466, 17.14], [3.294, 5.344, 13.731], [2.57, 9.569, 14.604], [5.026, 7.249, 14.964], [1.991, 7.333, 15.548]]}, "run_times": ["melt and quench of 2 cells with the learned potential PET-MAD, 64 runs (168 atoms): 2,137 to 4,847 s each on 4 vCPUs (AMD EPYC, Intel Xeon).", "r²SCAN relaxation, 127 runs (168 atoms): 443 to 2,405 s each on 16 vCPUs (AMD EPYC, Intel Xeon).", "HSE06 single point, 4 runs (168 atoms): 873 to 1,854 s each on 16 vCPUs (AMD EPYC, Intel Xeon)."]}